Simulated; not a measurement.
{"formula": "Ca2Pd4GeSb3", "space_group": "P-4m2", "property": "orbital make-up of the electronic states", "method": {"name": "r²SCAN, with Löwdin's projections of the states", "program": "our DFT code", "known_error": "In our tests on 61 crystals, our DFT code and VASP agreed within 0.05 eV on a centre and 1 point on a share nine times in ten, but another choice of orbitals often changes a share by 10 to 60% of itself, and typically moves a centre by 0.1 eV, or by 0.3 for an early metal's d and 0.7 for a metal's p."}, "notes": ["Our DFT code projects the states on free atoms' orbitals, made orthogonal by Löwdin's method, and our own script averages over energy, so counts and shares are approximate.", "A shell's centre is the mean energy of the middle 80% of its filled states, over all its element's atoms, and its marks are the means around their 10% and 90% points. Its count includes its share of the bonds, so a formally empty shell has one too.", "Energies are from the Fermi level, and states are counted down to −12 eV, or −17 for Ge 4s, Ge 4p, Sb 5s and Sb 5p. A shell may have gaps between its marks, so its centre is a mean and needn't be a level. Weight in a distant band can pull a mark far out, and the centre too.", "Densities of states are of both spins, and are converged to about 5%, except beside narrow peaks and in dips. Those at the Fermi level are averaged over about 0.1 eV, so beside a steep edge they take in its tail.", "The rest of the states lies in shells that aren't named, such as most elements' outer s, or in no orbital, as between the atoms. Most metals' empty p shells aren't projected on, so their neighbours' counts and shares take in part of that weight.", "The empty d shell of Ca is projected on for the shares, and not for the counts.", "The d shell of Ca is wide enough to take in part of the neighbours' states, so its weight at the Fermi level can be too high.", "These states are calculated without spin–orbit coupling, which would split Sb 5p."], "structure": {"cell": {"a": 4.463, "c": 10.861}, "sites": [["Ca", "2g", 0, 0.5, 0.2464], ["Pd", "1a", 0, 0, 0], ["Pd", "1b", 0.5, 0.5, 0], ["Pd", "2g", 0, 0.5, 0.627], ["Ge", "1c", 0.5, 0.5, 0.5], ["Sb", "1d", 0, 0, 0.5], ["Sb", "2g", 0, 0.5, 0.8653]], "relaxed_in": "r²SCAN", "starting_structure": "a calculated one from the Alexandria database"}, "values": {"filled_shells": {"Pd 4d": {"electrons_per_atom": 9.4, "centre_eV": -3.42, "lower_mark_eV": -5.0, "upper_mark_eV": -1.7}, "Ge 4s": {"electrons_per_atom": 1.7, "centre_eV": -8.15, "lower_mark_eV": -10.7, "upper_mark_eV": -1.5}, "Ge 4p": {"electrons_per_atom": 2.9, "centre_eV": -3.17, "lower_mark_eV": -6.8, "upper_mark_eV": -0.6}, "Sb 5s": {"electrons_per_atom": 1.6, "centre_eV": -9.85, "lower_mark_eV": -11.1, "upper_mark_eV": -3.8}, "Sb 5p": {"electrons_per_atom": 3.7, "centre_eV": -3.39, "lower_mark_eV": -5.4, "upper_mark_eV": -0.5}}, "states_at_the_fermi_level_per_eV_per_atom": 0.5, "mean_states_per_eV_per_atom_in_ranges_from_the_fermi_level": {"−1.5 to 0 eV": 0.55, "−0.3 to 0 eV": 0.55, "0 to 0.3 eV": 0.41, "0 to 1.5 eV": 0.33}, "shares_at_the_fermi_level_percent": {"Sb 5p": 37, "Pd 4d": 28, "Ca 3d": 13, "Ge 4p": 8, "Sb 5s": 3, "Ge 4s": 3, "the rest": 8}, "states_at_the_fermi_level_per_eV_per_atom_of_its_element": {"Ca 3d": 0.33, "Pd 4d": 0.35, "Ge 4s": 0.15, "Ge 4p": 0.4, "Sb 5s": 0.057, "Sb 5p": 0.61}}, "ground_state": {"method": "r²SCAN", "program": "our DFT code", "energy_above_hull_meV_per_atom": 45, "magnetic_order": "none"}, "notes_on_the_results": {"notes": ["Within 1.5 eV of the Fermi level the density of states, per eV and atom and averaged over about 0.1 eV, is highest (0.65) at −0.80 eV. Within 1.5 eV of the Fermi level it is lowest (0.22) at +1.25 eV."]}, "run_times": {"this_property": ["Our DFT code, r²SCAN single point with density of states, 2 runs (10 atoms, 256 k-points, 1,350-point k-mesh for the density of states): 35 to 40 s each on 16 vCPUs (AMD EPYC).", "Of these, the runs added for the analysis of the shells (methods run: r²SCAN) used 11 vCPU-minutes.", "Of these, the runs added for the analysis of the Fermi level (methods run: r²SCAN) used 9.3 vCPU-minutes.", "A calculation may also rest on runs that weren't added for it."]}}